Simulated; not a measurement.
{"fragment": "HCOOH", "formula": "CH2O2", "covered_by": "PF3*, 4 in the cell, or 3.6 a nm²", "face": "Mo(110)", "about": "Part of a network of reactions for the thermal atomic layer deposition of Mo on itself. The slab was cut from the crystal at rev-vdW-DF2's lattice (a = 3.149 Å), and is 6.7 Å thick, with its lowest 50% of atoms held. In rev-vdW-DF2's tests of this slab with Cl, CO and an adatom, a finer k-mesh than the energies' moved an energy of adsorption by up to 0.03 eV (1.5%), a wider cell (where the site was the same) by 0.02 eV (0.8%), and more held layers by 0.02 eV (0.9%), where the percentages are of those energies' mean size. ", "method": "Plane-wave PAW DFT in our DFT code. rev-vdW-DF2 made the structures and vibrations, from starts that learned potentials proposed, and r²SCAN+rVV10, optB88-vdW and RPBE are single points on those structures. optB88-vdW is close kin to rev-vdW-DF2, so their agreement shows little. RPBE has no dispersion, so it binds large fragments too weakly, to the slab and to each other. A star marks what is adsorbed. Energies are electronic, with no zero-point energy unless they say so. PET-MAD ran with D3 dispersion. The slab is Mo64, with its lowest 32 atoms held, in a cell of 1.12 nm² by 22.5 Å, with a dipole correction. Its k-mesh is 2×2 shifted for structures and 3×3 for energies, which are extrapolated from a Gaussian smearing of 0.2 eV. Each energy had a search for lower electronic states. rev-vdW-DF2's also tested for a magnet, and the other methods have spin only where it found one. In a bond or a structure the slab's atoms are marked (s) and the layer's (l), and z is from the slab's highest atom under the layer alone. Atoms count as bonded within 1.22 times the sum of their covalent radii plus 0.1 Å, and hollows of different stacking aren't told apart. Wavenumbers are with the slab held still, so by the reduced mass the stretch of a bond to one of its atoms is too low, by up to about half where that atom is much the lighter. The layer is held still too, so the stretch of a heavy atom's bond to one of its light atoms can be several times too low. The layer's copies are spectators, and whatever the equation names is added to them. Every structure has that same count, which stay whole on the slab but are arranged anew, and its energy is taken against the layer alone, as its own search arranged it, which needn't be the lowest way. What is added can squeeze the spectators into the rest of a small cell, which can cost more than on a wide face at this coverage. Only a metal atom that is added, bare or in a complex, may bond to spectators, and not if one of its ligands is their like. Any other bond to one counts as another species, and so as another step. Whether such a layer would form, or last at a process's temperature, isn't tested here.", "the_layer_alone_in_rev-vdW-DF2": {"copies_by_their_bonds": {"P to 2 Mo": 4}}, "known_errors": ["Against 9 binding energies of H, O and small molecules on Ru, Rh and Ir, derived from measurements, the mean absolute error was 0.33 eV (29% of the mean size) in rev-vdW-DF2, 0.49 (43%) in r²SCAN+rVV10, 0.33 (29%) in optB88-vdW and 0.29 (25%) in RPBE. In rev-vdW-DF2, all of them were too strong. RPBE's error is mostly that of NH₃ and two alkanes, which it binds too weakly or not at all. In rev-vdW-DF2, 7 differences between them of over 0.2 eV (0.61 on average) were 25% off, and 100% had the right sign. So rev-vdW-DF2 missed our pass mark (0.2 eV and 25%, with differences under 50% off and 85% right in sign). Trends between faces are barely tested. No measured case had a halogen, a precursor or a large ligand, or was on Mo or a compound.", "That check is of clean faces. Among spectators only two values were checked, water's binding among O on Ru and CO's barrier to burning among O on Rh (with 0.44 of a layer, against the measured 0.5), and the mean absolute error was 0.18 eV (20% of the mean size) in rev-vdW-DF2, 0.33 (37%) in r²SCAN+rVV10, 0.18 (21%) in optB88-vdW and 0.27 (30%) in RPBE. These are too few for a pass.", "A lower arrangement may exist. A fragment that is no step's reactant has seldom had such a start.", "Of 161 random states and tops on covered faces, a search twice as long from another seed found one lower by over 0.1 eV for 29 (18%), by 1.12 eV at most, and only a higher one for 25. It found one for 1 of the 2 that had none.", "In 14 random cases with no spin in the narrower cells, VASP's r²SCAN+rVV10 gave the saddles' heights over their two ends within 0.008 eV of this program's on average (1.0% of their mean size), and 0.04 eV at worst."], "search": "The learned potential PET-MAD relaxed 72 starts, and then 32 changes to the lowest. Another learned potential relaxed the lowest again. DFT relaxed 5 of the proposed structures.", "reaction": "HCOOH(g) → HCOOH*", "its_energy_eV": {"covered": {"rev-vdW-DF2": -1.84, "r²SCAN+rVV10": -2.09, "optB88-vdW": -1.89, "RPBE": -0.67, "range": "1.42 eV, 88% of their mean size (0.25 eV without RPBE)", "signs": "agree"}, "clean": {"rev-vdW-DF2": -1.69, "r²SCAN+rVV10": -1.93, "optB88-vdW": -1.72, "RPBE": -0.67}}, "rise_from_the_clean_face_eV": {"rev-vdW-DF2": -0.15, "r²SCAN+rVV10": -0.15, "optB88-vdW": -0.16, "RPBE": 0.0, "range": "0.16 eV, 139% of their mean size (0.01 eV without RPBE)", "signs": "too near zero to tell"}, "in_rev-vdW-DF2": {"bonded": "O to 3 Mo; C to 1 Mo; O to 1 Mo", "bonded_on_the_clean_face": "O to 2 Mo; C to 1 Mo; O to 1 Mo", "bonds_to_the_slab_Å": {"O1–Mo(s)": [2.14, 2.21, 2.33], "C2–Mo(s)": [2.16], "O4–Mo(s)": [2.23]}, "own_bonds_Å": {"O1–C2": 1.44, "C2–H3": 1.1, "C2–O4": 1.42, "O4–H5": 0.99}, "bader_charge_e": -0.87, "bader_charges_e": {"O1": -1.08, "C2": 0.62, "H3": 0.09, "O4": -1.12, "H5": 0.61}, "work_function_eV": {"the_layer_alone": 5.43, "with_it": 5.2}, "wavenumbers_cm-1": "162 190 234 333 348 487 539 625 753 939 1053 1220 1279 3004 3410", "to_the_nearest_spectators_Å": ["H5–F(l) 1.85", "O4–F(l) 3.11", "C2–P(l) 3.62"], "structure_Å": "O1 0.00 0.00 1.44; C2 0.20 -1.32 1.99; H3 -0.35 -1.42 2.94; O4 1.59 -1.57 2.15; H5 2.04 -0.92 2.75; Mo(s) -1.44 0.81 -0.03; Mo(s) -0.50 -1.77 0.00; Mo(s) 1.36 0.78 -0.02; Mo(s) 2.30 -1.83 0.05; F(l) 2.92 0.61 3.29; F(l) 4.38 -2.17 3.38; P(l) -1.53 -4.50 2.18"}, "run_times": ["a search for a fragment's layers with the learned potential PET-MAD (100 atoms): 1,724 s on 16 vCPUs (AMD EPYC).", "anneals by molecular dynamics, and relaxations with a learned potential, and not DFT (80 atoms): 136 s on one shared H100.", "relaxations with a learned potential, and not DFT, 2 runs (80 to 85 atoms): 1 to 2 s each on one shared H100.", "rev-vdW-DF2 relaxation of a slab in our DFT code, 9 runs (80 to 85 atoms): 117 to 317 s each on 16 vCPUs (AMD EPYC, Intel Xeon).", "rev-vdW-DF2 single point on a slab in our DFT code, with a search for lower electronic states, 4 runs (80 to 85 atoms): 33 to 1,772 s each on 16 vCPUs (AMD EPYC, Intel Xeon).", "a search for a fragment's poses with the learned potential PET-MAD (69 atoms): 295 s on 16 vCPUs (AMD EPYC).", "a search for a fragment's poses among spectators with the learned potential PET-MAD (85 atoms): 396 s on 16 vCPUs (AMD EPYC).", "r²SCAN+rVV10 single point on a slab in our DFT code, with a search for lower electronic states, 2 runs (80 to 85 atoms): 118 to 321 s each on 16 vCPUs (AMD EPYC).", "optB88-vdW single point on a slab in our DFT code, with a search for lower electronic states, 2 runs (80 to 85 atoms): 39 to 55 s each on 16 vCPUs (AMD EPYC).", "RPBE single point on a slab in our DFT code, with a search for lower electronic states, 2 runs (80 to 85 atoms): 34 to 106 s each on 16 vCPUs (AMD EPYC).", "rev-vdW-DF2 force constants of an adsorbate by finite differences in our DFT code (85 atoms): 809 s on 16 vCPUs (Intel Xeon)."]}